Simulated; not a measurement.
{"formula": "CaYBiSe4", "space_group": "P2/m", "property": "Seebeck coefficient against doping and temperature", "of": {"carriers": "electrons"}, "method": {"name": "Boltzmann equation at a constant relaxation time, on r²SCAN's bands with spin–orbit coupling and without rVV10", "program": "The DFT code and BoltzTraP2 26.3.1", "known_error": "In our only tests with gaps over 1 eV in r²SCAN, on three oxides and TiCoSb, whose gaps reach 2.2 eV, it fell short of all 14 measured coefficients, typically by a third."}, "notes": ["BoltzTraP2 interpolated the bands from 509 k-points that symmetry leaves distinct, and misses further points near the edges by about 1 meV.", "Each mass is that of one parabolic band with as many electrons and the same conductivity or Seebeck coefficient.", "While one sign of carrier conducts, the coefficient depends on how the relaxation time changes with energy, and not on its length. The second set of values has scattering in proportion to the density of states, which in doped crystals missed measurements by more, nearly always falling short, and sometimes had the wrong sign.", "The highest power factor is sought among the dopings of 10¹⁷ to 10²¹ per cm³ that give the coefficient the carriers' own sign, and leave the Fermi level within 0.5 eV of the gap.", "Doping only moves the Fermi level in the static crystal's bands, which is crude at 10²¹ per cm³. Phonon drag and polarons are left out, and whether the crystal can be so doped or so heated isn't calculated."], "caution": "Some of these results are doubtful; see the notes after them.", "values": {"net_doping_per_cm3": [1e+18, 1e+19, 1e+20, 1e+21], "seebeck_coefficient_microvolt_per_K": {"300 K": [-497, -301, -123, -21], "600 K": [-575, -377, -184, -44], "900 K": [-615, -419, -224, -68]}, "seebeck_coefficient_with_scattering_by_density_of_states_microvolt_per_K": {"300 K": [-443, -252, -102, 24], "600 K": [-542, -346, -162, 13], "900 K": [-585, -389, -195, -4]}, "seebeck_coefficient_by_axis_microvolt_per_K": {"best conducting": {"300 K": [-498, -302, -124, -29], "600 K": [-577, -380, -187, -57], "900 K": [-621, -425, -230, -82]}, "second": {"300 K": [-496, -301, -123, -6], "600 K": [-574, -376, -182, -20], "900 K": [-609, -413, -216, -40]}, "third": {"300 K": [-445, -247, -62, -146], "600 K": [-520, -323, -141, -169], "900 K": [-496, -434, -268, -186]}}, "conductivity_over_relaxation_time_1e18_per_ohm_m_s": {"300 K": [0.058, 0.58, 5.7, 43], "600 K": [0.056, 0.55, 5.4, 42], "900 K": [0.053, 0.53, 5.1, 40]}, "conductivity_over_relaxation_time_by_axis_1e18_per_ohm_m_s": {"best conducting": {"300 K": [0.092, 0.92, 9.0, 76], "600 K": [0.089, 0.88, 8.7, 75], "900 K": [0.086, 0.85, 8.4, 72]}, "second": {"300 K": [0.081, 0.81, 7.8, 52], "600 K": [0.077, 0.77, 7.5, 49], "900 K": [0.072, 0.71, 7.0, 45]}, "third": {"300 K": [0.0021, 0.02, 0.13, 1.4], "600 K": [0.0013, 0.012, 0.095, 1.7], "900 K": [0.0011, 0.01, 0.095, 1.9]}}, "undoped_seebeck_coefficient_microvolt_per_K": {"600 K": -228, "900 K": -207}, "undoped_seebeck_coefficient_with_scattering_by_density_of_states_microvolt_per_K": {"600 K": -244, "900 K": -438}, "undoped_seebeck_coefficient_by_axis_microvolt_per_K": {"best conducting": {"600 K": -571, "900 K": -392}, "second": {"600 K": -438, "900 K": -359}, "third": {"600 K": 1111, "900 K": 850}}, "undoped_conductivity_over_relaxation_time_1e18_per_ohm_m_s": {"600 K": 3.1e-05, "900 K": 0.0041}, "undoped_conductivity_over_relaxation_time_by_axis_1e18_per_ohm_m_s": {"best conducting": {"600 K": 4.1e-05, "900 K": 0.0057}, "second": {"600 K": 3.7e-05, "900 K": 0.0048}, "third": {"600 K": 1.6e-05, "900 K": 0.0017}}, "undoped_carriers_of_each_sign_per_cm3": {"600 K": 350000000000000.0, "900 K": 4.9e+16}, "fermi_level_above_the_conduction_band_bottom_eV": {"300 K": [-0.08, -0.02, 0.07, 0.39], "600 K": [-0.22, -0.1, 0.04, 0.37], "900 K": [-0.38, -0.2, 0.0, 0.35]}, "conductivity_mass_in_electron_masses": {"300 K": [0.48, 0.49, 0.5, 0.65], "600 K": [0.51, 0.51, 0.52, 0.67], "900 K": [0.54, 0.54, 0.55, 0.71]}, "seebeck_mass_in_electron_masses": {"300 K": [1.0, 1.0, 1.0, 0.71], "600 K": [0.94, 0.94, 0.9, 0.74], "900 K": [0.87, 0.87, 0.85, 0.77]}, "highest_power_factor_over_relaxation_time_1e10_W_per_m_K2_s": {"300 K": 8.8, "600 K": 19, "900 K": 28}, "doping_at_that_power_factor_per_cm3": {"300 K": 7e+19, "600 K": 1e+20, "900 K": 2e+20}, "seebeck_coefficient_at_that_power_factor_microvolt_per_K": {"300 K": -145, "600 K": -163, "900 K": -165}, "gap_of_these_bands_eV": 1.27}, "structure": {"cell": {"a": 7.087, "b": 4.145, "c": 7.121, "beta": 108.45}, "sites": [["Ca", "1a", 0, 0, 0], ["Y", "1g", 0.5, 0, 0.5], ["Bi", "1f", 0, 0.5, 0.5], ["Se", "2m", 0.2541, 0, 0.7457], ["Se", "2n", 0.262, 0.5, 0.2529]], "relaxed_in": "r²SCAN+rVV10", "starting_structure": "a calculated one, made by putting other elements into a structure from the Materials Project or the Crystallography Open Database and relaxing it with the learned potential PET-OMat"}, "ground_state": {"method": "r²SCAN+rVV10", "program": "dft", "energy_above_hull_meV_per_atom": 26, "magnetic_order": "none"}, "notes_on_the_results": {"notes": ["The bands have a gap of 1.27 eV, against a gap of 1.31 eV without spin–orbit coupling.", "Within 0.3 eV of their bottom, the conduction bands have minima at Γ (one valley).", "The undoped values hang on the gap, and the coefficient above all on the assumption that electrons and holes have the same relaxation time. At 600 and 900 K they hold only for a perfect crystal, since a real one's defects can outnumber so few carriers. At 600 K the coefficient can be tens of μV/K off, since the sums count no state over 18 kT from the Fermi level. At 300 K the gap is too wide for the sums to give them.", "The values without an axis are for grains of all orientations side by side. In so low a symmetry the axes are the conductivity's principal ones, which are found anew at each doping and temperature. It can conduct under 5% as well along the third as it does at best, so the coefficient there is of little use, and a few carriers of the other sign can set it.", "The remaining notes are on the crystal's structure and ground state.", "Spin–orbit coupling narrows the gap in r²SCAN+rVV10 little, if at all. In our tests on such compounds of Pb, Bi or Po, that gap was typically 20 to 30% narrower than HSE06's, which may itself be too wide."]}, "run_times": {"this_property": ["r²SCAN single point, 2 runs (7 atoms): 10 s (54 k-points) and 16 s (210 k-points) on 4 vCPUs (AMD EPYC).", "r²SCAN single point with band energies, 2 runs (7 atoms, 54 k-points): 11 s (bands at 34 k-points) and 23 s (bands at 115 k-points) on 4 vCPUs (AMD EPYC).", "r²SCAN+SOC single point with band energies, 3 runs (7 atoms, 54 k-points): from 17 s (bands at 64 k-points) to 83 s (bands at 266 k-points) on 16 vCPUs, summing to 2.5 min.", "BoltzTraP2, band interpolation and Boltzmann transport (7 atoms, 7 bands, 509 irreducible k-points): 5 s on 4 vCPUs (Intel Xeon).", "BoltzTraP2, band interpolation and search for valleys (7 atoms, 7 bands, 509 irreducible k-points): 3 s on 4 vCPUs (Intel Xeon).", "Together these used 44 vCPU-minutes."]}}